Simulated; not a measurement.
{"formula": "Sn2O3", "space_group": "R-3", "property": "effective masses", "method": {"name": "r²SCAN+rVV10 without spin–orbit coupling or phonons, as the bare bands' conductivity masses, averaged over each edge's carriers at 300 K", "program": "The DFT code and BoltzTraP2 26.3.1", "known_error": "In our tests against HSE06 with spin–orbit coupling, r²SCAN's mean masses were 8% off for the electrons of 12 semiconductors and 13% off for the holes of nine, which were mostly too light."}, "notes": ["A carrier's mass is the harmonic mean over directions.", "The distance to the next band is the least at one k-point, among the states within 0.1 eV of the edge.", "Coordinates of k are in the reciprocal axes of the conventional cell.", "The remaining notes are on the crystal's structure and ground state.", "The gap in r²SCAN+rVV10 is typically 20 to 30% too narrow, by our tests."], "caution": "The crystal's structure or ground state is in some doubt; see the notes after the results.", "values": {"electron_mass_mₑ": 1.0, "electron_masses_by_direction_mₑ": {"in the ab plane": 0.82, "along c": 2.3}, "electron_density_of_states_mass_mₑ": 3.9, "effective_density_of_conduction_states_at_300_K_per_cm3": 2e+20, "conduction_bottom_at": "near k = (0.33, 0.27, 0.36)", "distance_to_the_next_conduction_band_eV": 0.66, "hole_mass_mₑ": 0.7, "hole_masses_by_direction_mₑ": {"in the ab plane": 0.89, "along c": 0.49}, "hole_density_of_states_mass_mₑ": 0.7, "effective_density_of_valence_states_at_300_K_per_cm3": 1.5e+19, "valence_top_at": "Γ", "distance_to_the_next_valence_band_eV": 2.06}, "structure": {"cell": {"a": 5.314, "c": 20.602}, "sites": [["Sn", "6c", 0, 0, 0.1072], ["Sn", "6c", 0, 0, 0.3331], ["O", "18f", 0.0009, 0.3472, 0.0541]], "relaxed_in": "r²SCAN+rVV10", "starting_structure": "a calculated one from the Open Quantum Materials Database"}, "ground_state": {"method": "r²SCAN+rVV10", "program": "dft", "energy_above_hull_meV_per_atom": 85, "magnetic_order": "none"}, "notes_on_the_results": {"notes": ["The remaining notes are on the crystal's structure and ground state.", "Only estimates put some other structures of this formula higher, so one may still be lower. They rest partly on a stored DFT result in the DFT code's r²SCAN, shifted by a fit to the scale of the DFT code's r²SCAN+rVV10, and partly on a structure that a learned potential relaxed, and DFT didn't."]}, "run_times": {"this_property": ["r²SCAN+rVV10 single point with band energies, 3 runs (10 atoms, 81 k-points): from 7 s (bands at 15 k-points) to 8 s (bands at 1 k-point) on 4 vCPUs, summing to 23 s.", "r²SCAN+rVV10 single point with band energies, 4 runs (10 atoms, 81 k-points): from 8 s (bands at 249 k-points) to 12 s (bands at 320 k-points) on 16 vCPUs (AMD EPYC), summing to 40 s.", "BoltzTraP2, band interpolation and Boltzmann transport (10 atoms, 3 bands, 569 irreducible k-points): 27 s on 4 vCPUs (AMD EPYC).", "Together these used 14 vCPU-minutes."]}}